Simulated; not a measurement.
{"formula": "Ba2PtSn3", "space_group": "Pmm2", "property": "Mössbauer parameters", "of": {"nucleus": "119Sn"}, "method": {"name": "r²SCAN", "program": "dft", "known_error": "In our tests its isomer shifts missed 27 measured ones by 0.12 mm/s on average, and its splittings were typically a quarter off, and too large for tin(II)."}, "notes": ["The parameters are for atoms at rest. Velocities are for the γ ray of 23.87 keV. The splitting has the sign of eQVzz, for the excited level's tabulated quadrupole moment Q of −132 mb (Stone, IAEA, INDC(NDS)-0833, 2021). A site's number counts its element's sites in the structure's order.", "The isomer shift is against CaSnO₃ or SnO₂, from the density at the nucleus by a straight line that is fitted to the measured shifts of 27 sites. How well it ranks similar crystals hasn't been tested.", "Spin–orbit coupling is left out, which can move the gradients at and beside Pt and Sn. In our tests it moved some heavy elements' by next to nothing, and Bi's in Bi₂Se₃ by over half."], "values": {"sites": {"Sn1": {"isomer_shift_mm_per_s": 2.04, "quadrupole_splitting_mm_per_s": -1.03, "Vzz_1e21_V_per_m2": 12.2, "asymmetry": 0.33, "Vzz_axis": "along a"}, "Sn2": {"isomer_shift_mm_per_s": 1.93, "quadrupole_splitting_mm_per_s": -1.31, "Vzz_1e21_V_per_m2": 15.1, "asymmetry": 0.53, "Vzz_axis": "along c (towards a neighbouring Sn)"}, "Sn3": {"isomer_shift_mm_per_s": 2.11, "quadrupole_splitting_mm_per_s": 0.85, "Vzz_1e21_V_per_m2": -10.1, "asymmetry": 0.34, "Vzz_axis": "along b"}}, "mean_isomer_shift_mm_per_s": 2.03}, "structure": {"cell": {"a": 4.703, "b": 5.1, "c": 8.296}, "sites": [["Ba", "1a", 0, 0, 0], ["Ba", "1c", 0.5, 0, 0.4732], ["Pt", "1b", 0, 0.5, 0.3078], ["Sn", "1b", 0, 0.5, 0.6246], ["Sn", "1d", 0.5, 0.5, 0.1685], ["Sn", "1d", 0.5, 0.5, 0.8227]], "relaxed_in": "r²SCAN", "starting_structure": "a calculated one from the Alexandria database"}, "ground_state": {"method": "r²SCAN", "program": "dft", "energy_above_hull_meV_per_atom": 34, "magnetic_order": "none"}, "notes_on_the_results": {"notes": ["By Löwdin's projections, Sn1's valence shell holds 1.41 s and 2.84 p electrons, of which the p orbital along the axis of Vzz holds 0.81 electrons, and the two across it 1.01 each on average; Sn2's valence shell holds 1.40 s and 2.88 p electrons, of which the p orbital along the axis of Vzz holds 0.81 electrons, and the two across it 1.04 each on average; Sn3's valence shell holds 1.38 s and 2.79 p electrons, of which the p orbital along the axis of Vzz holds 1.09 electrons, and the two across it 0.85 each on average. These counts move charge from anions to cations, so they compare only between sites with like neighbours, and to about 0.03 electron. In our tests such counts followed large changes of a gradient, but not always those of about 10%. In a few test crystals an s electron was worth about +3.6 mm/s of shift, and a p electron −0.4."]}, "run_times": {"this_property": ["r²SCAN single point with electric field gradients, 2 runs (6 atoms): 16 s (972 k-points) and 28 s (2,002 k-points) on 16 vCPUs.", "r²SCAN single point (6 atoms, 450 k-points): 36 s on 4 vCPUs (AMD EPYC).", "Together these used 14 vCPU-minutes."]}}